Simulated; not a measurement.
{"formula": "BaCoO2", "space_group": "P3_121", "property": "surface energy and band edges", "of": {"face": "(1 0 -1 0)", "terminations": ["half a plane of CoO, with CoO at 0.81 Å beneath it as cut", "half a plane of CoO, with Ba at 0.38 Å beneath it as cut"]}, "method": {"name": "r²SCAN+U (U = 2.3 eV on Co) on a slab, with HSE06 for the band edges that are marked so", "program": "dft", "known_error": "Magnets with a gap are untested, and on ten faces of other crystals ionisation energies were on average 0.8 eV too low in r²SCAN and 0.4 eV off in HSE06, and up to 1.7 and 1.1 too low. No slab in those tests had a U."}, "notes": ["The slab was started in the crystal's magnetic order, and no other was tried at the face.", "The band edges are the crystal's own, and leave out the face's states in the gap, which either side may hold.", "The moments are sizes, for each element's outermost atoms, however deep those lie. Each is within a sphere whose radius is about 0.4 of its atom's shortest bond, so a change in that bond at the face changes the value by that alone.", "The cut leaves half of one plane on each side, and a face that ends in a whole plane can have very different values.", "The cut breaks 20.2 Ba–O (2.67 to 3.26 Å) and 7.6 Co–O (1.93 to 2.02 Å) bonds per nm², for the two new faces together.", "The slab's two sides differ, so its energy and stress are their means, and any pair of numbers is in the order of the terminations.", "The slab is bare and stoichiometric. A learned potential (PET-OMat) chose its cut and starting positions, from which r²SCAN+U relaxed it, with its middle held. A reconstruction may have been missed.", "The remaining notes are on the crystal's structure and ground state.", "In our tests on oxides, the gap in r²SCAN with a U missed measured ones by 0.5 eV on average, and was about as often too wide as too narrow.", "r²SCAN+U can choose the wrong magnetic order, or give one to a crystal that really has none."], "caution": "Some of these results are doubtful; see the notes after them.", "structure": {"cell": {"a": 5.886, "c": 6.731}, "sites": [["Ba", "3a", 0.346, 0, "1/3"], ["Co", "3b", 0.4152, 0, "5/6"], ["O", "6c", 0.1258, 0.7001, 0.959]], "relaxed_in": "r²SCAN+U (U = 2.3 eV on Co)", "starting_structure": "a calculated one from the Materials Project", "slab": {"atoms": 72, "thickness_A": 15.3, "surface_cell": {"a": 5.89, "b": 13.46, "gamma": 90.0}}}, "values": {"mean_surface_energy_J_per_m2": 0.98, "ionisation_energy_eV": [4.17, 3.05], "electron_affinity_eV": [2.26, 1.14], "ionisation_energy_hse06_eV": [4.64, 3.57], "electron_affinity_hse06_eV": [1.89, 0.81], "empty_surface_states_below_conduction_bottom_eV": 0.64, "mean_tensile_surface_stress_averaged_over_directions_N_per_m": -0.2, "outer_atoms_move_out_from_slab_middle_A": [{"Co": -0.33, "O": 0.02}, {"Co": -0.67, "O": -0.24}], "moment_within_spheres_of_topmost_atoms_μB": [{"Co": 2.3}, {"Co": 1.69}], "their_moment_within_spheres_in_the_crystal_μB": [{"Co": 2.38}, {"Co": 2.38}]}, "ground_state": {"method": "r²SCAN+U", "program": "dft", "energy_above_hull_meV_per_atom": 0, "magnetic_order": "antiferromagnetic"}, "notes_on_the_results": {"notes": ["Those differ slightly, which adds to the error of any difference between the runs, and can by itself fail a check.", "In HSE06 the crystal and the slab may have their open shells in different states, so its band edges are less sure.", "In the slab's middle, the orbitals that have a U started from the crystal's own filling. Near its faces they went on from a thinner slab's, which had started from that too. The free atoms were slightly shaken. Some or all of the outer Co ions ended in another filling than the crystal's. The outer ions' other fillings weren't searched, and one may lie lower.", "Another cut of this face gives 0.92 J/m², as the mean of its two sides.", "Another cut of this face gives 1.06 J/m²."]}, "run_times": {"this_property": ["The learned potential PET-OMat, first guess at the structure, which DFT may not use (24 atoms): 13 s on 4 vCPUs (Intel Xeon).", "The learned potential PET-OMat, screening and relaxations of candidate slabs, 4 runs: from 76 s (at most 96 atoms, 1 face) to 4.2 min (at most 96 atoms, 10 faces) on 16 vCPUs (AMD EPYC), summing to 11 min.", "r²SCAN+U relaxation in a fixed cell, 14 runs (spin-polarised): from 33 s (24 atoms, 36 k-points, 5 steps) to 14 min (144 atoms, 3 k-points, cell with vacuum, 6 steps) on 16 vCPUs, summing to 90 min.", "r²SCAN+U single point, 3 runs (24 atoms, spin-polarised): from 40 s (36 k-points) to 1.7 min (48 k-points) on 4 vCPUs, summing to 3.0 min.", "r²SCAN+U single point, 19 runs (spin-polarised, cell with vacuum): from 26 s (48 atoms, 3 k-points) to 8.7 min (120 atoms, 8 k-points) on 16 vCPUs, summing to 53 min.", "r²SCAN+U single point with band energies, 6 runs (spin-polarised, cell with vacuum): from 9.0 min (72 atoms, 8 k-points, bands at 22 k-points) to 55 min (120 atoms, 8 k-points, bands at 22 k-points) on 16 vCPUs (Intel Xeon), summing to 2.5 h.", "r²SCAN+U single point with band energies (24 atoms, 36 k-points, bands at 1 k-point, spin-polarised): 35 s on 4 vCPUs (Intel Xeon).", "HSE06 single point (24 atoms, 36 k-points, spin-polarised): 77 s on 16 vCPUs (Intel Xeon).", "HSE06 single point, out of memory (96 atoms, 3 k-points, spin-polarised, cell with vacuum): 11 s on 16 vCPUs (AMD EPYC).", "HSE06 single point, 2 runs (48 atoms, 3 k-points, spin-polarised, cell with vacuum): 42 min to 2.5 h each on 16 vCPUs (AMD EPYC).", "HSE06 single point (72 atoms, 3 k-points, spin-polarised, cell with vacuum): 5.3 h on 32 vCPUs (Intel Xeon).", "r²SCAN+U single point, with its SCF unconverged (72 atoms, 8 k-points, spin-polarised, cell with vacuum): 34 min on 16 vCPUs (Intel Xeon).", "r²SCAN+U single point (72 atoms, 8 k-points, spin-polarised, cell with vacuum): 2.8 h on 32 vCPUs (Intel Xeon).", "HSE06 single point, with its SCF unconverged, 3 runs (48 atoms, 3 k-points, spin-polarised, cell with vacuum): 8.9 to 14 min each on 16 vCPUs, summing to 34 min.", "HSE06 single point, with its SCF unconverged (72 atoms, 3 k-points, spin-polarised, cell with vacuum): 14 min on 32 vCPUs (Intel Xeon).", "r²SCAN+U relaxation in a fixed cell, with its SCF unconverged (72 atoms, 3 k-points, spin-polarised, cell with vacuum): 16 min on 16 vCPUs (Intel Xeon).", "r²SCAN+U relaxation in a fixed cell (72 atoms, 3 k-points, spin-polarised, cell with vacuum, 14 steps): 4.7 h on 32 vCPUs (Intel Xeon).", "HSE06 single point, unfinished (72 atoms, 3 k-points, spin-polarised, cell with vacuum): 5.0 h on 32 vCPUs (Intel Xeon).", "Together these used 732 vCPU-hours.", "These runs were for 6 cuts of its faces together."]}}